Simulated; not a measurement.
{"formula": "Li5PaSe5", "space_group": "C2/m", "property": "spin–orbit splittings at the band edges", "method": {"name": "r²SCAN with spin–orbit coupling", "program": "dft", "known_error": "In our tests on 11 semiconductors with no atom heavier than tellurium, r²SCAN's split-off energies were typically 5% under the measured ones (in Carrier and Wei, arXiv:cond-mat/0403409), while its gaps are usually too narrow, and its spin splittings have had only one test against measurement (Sakano et al., arXiv:1205.3005)."}, "notes": ["The bands, and so the gap, were made self-consistent with spin–orbit coupling, with no atom moved.", "The crystal has an inversion, which with time reversal keeps every level twofold, so no band's spins are split.", "Coordinates of k are in the reciprocal axes of the conventional cell.", "The remaining notes are on the crystal's structure and ground state.", "Few compounds of Pa have been made, so a missing competing phase is likelier than usual.", "The gap in r²SCAN is typically 20 to 30% too narrow, by our tests.", "With spin–orbit coupling a gap in r²SCAN is usually too narrow, so it needn't be nearer the real one than the gap without."], "structure": {"cell": {"a": 12.747, "b": 5.543, "c": 7.766, "beta": 109.97}, "sites": [["Li", "2a", 0, 0, 0], ["Li", "4i", 0.3069, 0, 0.1785], ["Li", "4i", 0.3086, 0, 0.6335], ["Pa", "2c", 0, 0, 0.5], ["Se", "2d", 0, 0.5, 0.5], ["Se", "4i", 0.1512, 0, 0.3178], ["Se", "4i", 0.1697, 0, 0.8304]], "relaxed_in": "r²SCAN", "starting_structure": "a calculated one from the Alexandria database"}, "values": {"r²SCAN_gap_without_the_coupling_eV": 1.66, "r²SCAN_gap_with_the_coupling_eV": 1.45, "valence_top_at": "near k = (0.33, 0.53, −0.15)", "conduction_bottom_at": "zone-boundary point k = (0.5, 0.5, 0)", "valence_spin_splitting_meV": 0, "valence_spin_splitting_coefficient_α_eV_Å": 0, "conduction_spin_splitting_meV": 0, "conduction_spin_splitting_coefficient_α_eV_Å": 0}, "ground_state": {"method": "r²SCAN", "program": "dft", "energy_above_hull_meV_per_atom": 41, "magnetic_order": "none"}, "notes_on_the_results": {"notes": ["Without the coupling, neither edge is a threefold level that lies clear of the other bands, so no split-off energy is given."]}, "run_times": {"this_property": ["r²SCAN+SOC single point with band energies (11 atoms, 36 k-points, with a search for the band edges over many further k-points): 12 s on 16 vCPUs (Intel Xeon)."]}}